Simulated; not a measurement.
{"formula": "CsNa3(NO3)4", "space_group": "R32", "property": "relaxed structure and formation energy", "method": {"name": "r²SCAN", "program": "dft", "known_error": "On oxides and halides in our tests, it missed measured formation enthalpies by 0.07 eV per atom and volumes by 1% on average. Its competing phases and elements may have used any of our builds. Put on one zero, their energies agreed within 0.13 meV per atom in nine of ten, but about one magnetic run in fifty ended in another state."}, "notes": ["A learned potential took the relaxation's first steps, and DFT finished it. No distortion of lower symmetry was looked for, except any that an order of spins or orbitals brings, so the crystal may be unstable against one.", "The hull is built from a list of measured and predicted phases of these elements, in the same method. Most of those were relaxed by a learned potential and then loosely by DFT, which in a few left the potential's cell as it was.", "A label such as N1 counts that element's sites, in the structure's order.", "The formation energy is relative to bcc Cs, bcc Na, N₂ molecules and O₂ molecules.", "Our list of phases has no other structure of this formula, so none was compared.", "The gap in r²SCAN is typically 20 to 30% too narrow, by our tests."], "structure": {"cell": {"a": 10.403, "c": 9.323}, "sites": [["Cs", "3a", 0, 0, 0], ["Na", "9d", 0.5365, 0, 0], ["N", "3b", 0, 0, 0.5], ["N", "9e", 0.4685, 0, 0.5], ["O", "9e", 0.5901, 0, 0.5], ["O", "9e", 0.8795, 0, 0.5], ["O", "18f", 0.0208, 0.2221, 0.7888]], "relaxed_in": "r²SCAN", "before_relaxation": {"source": "a calculated one from the Alexandria database", "space_group": "R32", "cell": {"a": 10.637, "c": 9.407}, "sites": [["Cs", "3a", 0, 0, 0], ["Na", "9d", 0.5344, 0, 0], ["N", "3b", 0, 0, 0.5], ["N", "9e", 0.4692, 0, 0.5], ["O", "9e", 0.5897, 0, 0.5], ["O", "9e", 0.8809, 0, 0.5], ["O", "18f", 0.0217, 0.2216, 0.7921]]}}, "values": {"formation_energy_eV_per_atom": -0.984, "energy_above_hull_meV_per_atom": 35, "cohesive_energy_eV_per_atom": 3.84, "band_gap_eV": 3.31, "gap_is_direct": true, "least_direct_gap_eV": 3.31, "density_g_per_cm3": 2.56, "volume_Å3_per_atom": 14.56, "magnetic_order": "none", "dimensions_of_bonding": 3, "is_polar": false, "nearest_neighbours_Å": {"N–O": 1.24, "Na–O": 2.33, "Cs–O": 2.96}, "neighbours": {"Cs": "12 O (6 at 2.96 and 6 at 3.51 Å) and 6 N at 3.40 Å", "Na": "6 O (2 at 2.33, 2 at 2.44 and 2 at 2.48 Å) [NaO₆ octahedron, angles 75 to 99°]", "N1": "3 O at 1.25 Å", "N2": "3 O (2 at 1.24 and 1 at 1.27 Å) and 2 Cs at 3.40 Å", "O1": "1 N at 1.27 Å, 2 Na at 2.44 Å and 2 Cs at 3.51 Å", "O2": "1 N at 1.25 Å and 2 Na at 2.48 Å", "O3": "1 N at 1.24 Å, 1 Na at 2.33 Å and 1 Cs at 2.96 Å"}, "shortest_distances_of_other_pairs_Å": {"Na–Na": 3.89}, "lowest_mixture_of_other_formulas": [{"formula": "NaNO3", "space_group": "R-3c", "share_of_atoms": 0.75, "formation_energy_eV_per_atom": -1.001, "structure_is_from": "the Materials Project"}, {"formula": "CsNO3", "space_group": "P3_1", "share_of_atoms": 0.25, "formation_energy_eV_per_atom": -1.072}], "energy_above_that_mixture_meV_per_atom": 35}, "notes_on_the_results": {"notes": ["Through its 6 O, Na shares edges with 2 Na, and corners with 6 N. Through its 3 O, N1 shares corners with 6 Na. Through its 3 O, N2 shares corners with 4 Na. That count leaves out Cs.", "No moments survive from a start with parallel spins.", "The band gap is direct, at the zone-boundary point k = (0, 1, 0.5). The valence bands are as high at Γ, to within 0.01 eV. Here k is in the reciprocal axes of the conventional cell."]}, "run_times": {"relaxation_and_ground_state": ["The learned potential PET-MAD, first guess at the structure, which DFT may not use (20 atoms): 17 s on 4 vCPUs (Intel Xeon).", "r²SCAN single point, 2 runs (20 atoms): 18 s (54 k-points, spin-polarised) and 22 s (144 k-points) on 4 vCPUs (Intel Xeon).", "r²SCAN relaxation (20 atoms, 54 k-points, 7 steps): 9 s on 16 vCPUs (Intel Xeon).", "r²SCAN single point with band energies (20 atoms, 54 k-points, bands at 40 k-points): 11 s on 16 vCPUs (Intel Xeon).", "r²SCAN single point with band energies, 2 runs (20 atoms, 54 k-points): 19 s (bands at 13 k-points) and 20 s (bands at 18 k-points) on 4 vCPUs (Intel Xeon).", "Together these used 12 vCPU-minutes."]}}